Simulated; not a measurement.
{"formula": "Mn2Ta2O7", "space_group": "C2/m", "property": "magnetic ordering temperature, exchange couplings and magnons", "method": {"name": "r²SCAN+U (U = 1.7 eV on Mn) fit to collinear orders' energies, with a classical Monte Carlo", "program": "The DFT code and UppASD 6.0.2", "known_error": "On oxides and fluorides with a U it was mostly too low, and came within a quarter of the measured ordering temperature for 7 of 9 in our first test but only 1 of 11 in a second, where it gave 0.1 to 2 times the measured one, and it was far too high for a ferromagnetic iodide."}, "notes": ["These values belong to the calculated collinear order, which may well not be the real one, and another order would have others.", "The couplings are from the energies of collinear orders, with the relaxed crystal held. 19 runs were made, in cells of up to 22 atoms. The k-meshes have 32 to 64 points.", "The Curie–Weiss temperature is much rougher than an ordering temperature, and can have the wrong sign where couplings compete.", "A coupling's neighbours are the number of such pairs that an atom of its first site has, on average.", "With the same couplings, quantum spins S would have mean-field and Curie–Weiss temperatures (S + 1)/S times as large as these classical ones.", "With a U the couplings and magnons may still be too strong. Classical spins order too low, which can hide that in the temperature.", "The values leave out spin–orbit coupling.", "The remaining notes are on the crystal's structure and ground state.", "In our tests on oxides of divalent Mn or Ni, the gap in r²SCAN with a U was mostly too narrow, by up to 1.8 eV.", "r²SCAN+U can choose the wrong magnetic order, or give one to a crystal that really has none."], "caution": "Some of these results are doubtful; see the notes after them.", "structure": {"cell": {"a": 6.615, "b": 9.021, "c": 5.372, "beta": 100.66}, "sites": [["Mn", "4g", 0, 0.3095, 0], ["Ta", "4i", 0.256, 0, 0.391], ["O", "2c", 0, 0, 0.5], ["O", "4i", 0.4368, 0, 0.7174], ["O", "8j", 0.2263, 0.1715, 0.2019]], "relaxed_in": "r²SCAN+U (U = 1.7 eV on Mn)", "starting_structure": "a calculated one from the Alexandria database"}, "values": {"neel_temperature_K": 5.4, "mean_field_temperature_K": 13, "curie_weiss_temperature_K": 3.9, "model_keeps_the_order": null, "magnon_bandwidth_meV": null, "mean_spins_with_what_they_induce_μB": {"Mn": 5.0}, "chief_couplings": [{"pair": "Mn–Mn", "distance_Å": 3.48, "neighbours": 2, "spins": "parallel", "J_meV": 1.33}, {"pair": "Mn–Mn", "distance_Å": 5.58, "neighbours": 1, "spins": "parallel", "J_meV": -0.44}, {"pair": "Mn–Mn", "distance_Å": 5.86, "neighbours": 2, "spins": "opposed", "J_meV": -0.37}, {"pair": "Mn–Mn", "distance_Å": 7.32, "neighbours": 4, "spins": "opposed", "J_meV": -0.12}]}, "ground_state": {"method": "r²SCAN+U", "program": "dft", "energy_above_hull_meV_per_atom": 65, "magnetic_order": "antiferromagnetic"}, "notes_on_the_results": {"notes": ["They are fitted to E = −Σ J e·e over pairs of unit vectors, so a positive J favours parallel spins. There are 9 couplings, out to 7.3 Å, which take in those of longer bonds. Of the couplings, 5 are too small to tell from none, and taken as none. The fit has no separate term for one bond within that reach, at 6.89 Å, so its coupling is either missing or taken in by others. The fit misses the energies by 0.14 meV per spin, where those energies span 3.8 meV per spin. With only 7 of the couplings it misses by 0.21, so the others may be standing in for something else, and the results are rough.", "All of one atom's couplings add up to: Mn +3.44 meV. In such a sum each counts as positive where it favours this order. In the model, parallel spins lie 1.2 meV per spin above this order, with the structure held.", "Cooled in UppASD, the model ends in a spiral or canted state, under 0.01 meV per spin below this order. That gain is 0.3% of the cooled state's energy. In that state the Mn–Mn pairs at 5.58 Å that are parallel in this order have a mean cosine of +0.39, and the Mn–Mn pairs at 7.32 Å that are opposed in this order have a mean cosine of −0.50. The gain is under twice what the fit misses its own energies by, so it doesn't show which state is really lower.", "In a classical Monte Carlo (UppASD) the cooled state orders at 5.4 K, against 13 K in mean field. That state isn't the collinear order that was calculated, but is nearly level with it and has no net moment either, so its temperatures are taken for the crystal's.", "The remaining notes are on the crystal's structure and ground state.", "Learned potentials relaxed some other structures of this formula and put them higher, and DFT didn't calculate them, so one may still be lower."]}, "run_times": {"this_property": ["r²SCAN+U single point, 13 runs (spin-polarised): from 17 s (11 atoms, 64 k-points) to 37 s (22 atoms, 32 k-points) on 4 vCPUs (AMD EPYC), summing to 5.7 min.", "r²SCAN+U single point, 6 runs (22 atoms, spin-polarised): from 10 s to 16 s (both of those: 36 k-points) on 16 vCPUs (AMD EPYC), summing to 80 s.", "UppASD, classical Heisenberg Monte Carlo temperature scan with the model's ground state (4 spins and 18 couplings per cell, supercells of some thousands of spins): 31 s on 16 vCPUs (AMD EPYC).", "Together these used 53 vCPU-minutes."]}}